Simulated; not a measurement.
{"formula": "BaGe2", "space_group": "I4_1/amd", "property": "relaxed structure and ground state", "method": {"name": "r²SCAN", "program": "ABINIT 10.8.3", "in_general": "The crystal is relaxed with density functional theory in ABINIT, a plane-wave PAW code, using r²SCAN, a meta-GGA functional, with spin. DFT starts from a learned potential's guess (PET-MAD or PET-OMat) where that lies near the starting structure, and from the starting structure too where the guess goes far. A few collinear magnetic orders are tried wherever a moment survives, and the relaxation keeps the starting symmetry unless such an order lowers it. All this is at 0 K, for perfectly ordered crystals, without zero-point energy, spin–orbit coupling, a Hubbard U or long-range dispersion forces. ABINIT's PAW files are the JTH set, which was made with PBE."}, "values": {"volume_Å3_per_atom": 28.45, "density_g_per_cm3": 5.5, "formation_energy_eV_per_atom": -0.57, "band_gap_eV": 0.0, "magnetic_order": "none"}, "structure": {"origin_choice": 2, "cell": {"a": 4.806, "c": 14.779}, "sites": [["Ba", "4a", 0, 0.75, 0.125], ["Ge", "8e", 0, 0.25, 0.2921]], "relaxed_in": "r²SCAN", "starting_structure": "a measured one from the Crystallography Open Database", "before_relaxation": {"space_group": "I4_1/amd", "origin_choice": 2, "cell": {"a": 4.769, "c": 14.737}, "sites": [["Ba", "4a", 0, 0.75, 0.125], ["Ge", "8e", 0, 0.25, 0.2918]]}}, "measured": ["Measured at an unlisted temperature: a = 4.769 Å and c = 14.737 Å (Zeitschrift für Naturforschung B 35, 397, 1980; COD 7221343). That crystal was made under high pressure. The relaxed volume is 1.9% larger. In the measured cell, the relaxed fractional coordinates put every atom within 0.01 Å of its measured place."], "notes_on_the_results": {"notes": ["Relaxed BaGe₂: space group I4_1/amd, 6 atoms in the primitive cell, 28.45 Å³ per atom, 5.50 g/cm³", "Neighbours: Ba has 12 Ge (4 at 3.45 and 8 at 3.61 Å). Ge has 3 Ge (1 at 2.45 and 2 at 2.71 Å) and 6 Ba (2 at 3.45 and 4 at 3.61 Å).", "Formation energy: −0.570 eV per atom, from bcc Ba (space group Im-3m) and Ge (space group Fd-3m).", "Magnetism: no moments survive from a start with parallel spins.", "Band gap (r²SCAN): none, so it is a metal. The density of states at the Fermi level, averaged over about 0.1 eV, is 0.36 per eV per atom."]}, "run_times": {"this_calculation": ["ABINIT, r²SCAN single point, 2 runs (6 atoms): 76 s (32 k-points, spin-polarised, light settings) and 2.4 min (256 k-points) on 16 vCPUs (AMD EPYC).", "The learned potential PET-OMat, finite-difference Hessian to precondition DFT's relaxation (6 atoms): 8 s on 4 vCPUs (Intel Xeon).", "ABINIT, r²SCAN relaxation (6 atoms, 147 k-points, 3 steps): 7.3 min on 16 vCPUs (AMD EPYC).", "ABINIT, r²SCAN single point with band energies (6 atoms, 256 k-points, bands at 87 k-points): 3.4 min on 16 vCPUs (AMD EPYC).", "Together these used 3.8 vCPU-hours."]}}